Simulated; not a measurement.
{"formula": "BiFeO3", "space_group": "R3c", "property": "piezoelectric response", "method": {"name": "PBEsol+U (U = 3.5 eV on Fe), from the Berry phases and stresses of strained cells, the Born charges and the vibrations at Γ, at 0 K, in its magnetic order", "program": "dft", "known_error": "In our tests of r²SCAN on three crystals like wurtzite, d₃₃ was 2 to 20% from the measured one, and a soft crystal's coefficients, or those whose electrons' and atoms' parts largely cancel, can be much further off; none of those tests was in PBEsol+U."}, "notes": ["The coefficients are the independent ones of one domain, in Voigt's notation, with x along a and y in the plane of a and b. e is for a held strain, and d for a free crystal.", "The values leave out spin–orbit coupling.", "The remaining notes are on the crystal's structure and ground state.", "In our tests on oxides, the gap in r²SCAN with a U missed measured ones by 0.5 eV on average, and was about as often too wide as too narrow.", "r²SCAN+U can choose the wrong magnetic order, or give one to a crystal that really has none."], "structure": {"cell": {"a": 5.586, "c": 13.906}, "sites": [["Bi", "6a", 0, 0, 0], ["Fe", "6a", 0, 0, 0.2207], ["O", "18b", 0.1094, 0.352, 0.2854]], "relaxed_in": "r²SCAN+U (U = 2.5 eV on Fe)", "starting_structure": "a measured one from the Crystallography Open Database"}, "values": {"largest_longitudinal_e_C_per_m2": 4.01, "largest_longitudinal_d_pC_per_N": 48.0, "largest_shear_d_pC_per_N": 91.0, "size_of_hydrostatic_d_pC_per_N": 22.5, "largest_longitudinal_g_mV_m_per_N": 82.3, "largest_thickness_coupling_k2_percent": 22.3, "largest_shear_thickness_coupling_k2_percent": 31.6, "largest_clamped_film_e31f_C_per_m2": 3.61, "largest_harvesting_figure_GPa": 20.9, "e_C_per_m2": {"e15": 2.46, "e22": 1.25, "e31": 2.23, "e33": 2.83}, "d_pC_per_N": {"d15": 75.5, "d22": 25.4, "d31": 3.3, "d33": 15.8}, "elastic_constants_GPa": {"C11": 234, "C12": 132, "C13": 63.5, "C33": 153, "C44": 44.5, "C14": 17.8}}, "measured": ["Measured: C11 215 GPa (by acoustic pump-probe spectroscopy, on a single crystal).", "Measured: C44 40 GPa (by acoustic pump-probe spectroscopy, on a single crystal).", "Measured: piezoelectric coefficient d33 50 pC/N (approximate typical value).", "Measured on BiFeO3 (R3c): piezoelectric coefficient e31 -3.5 C/m² (effective thin-film e31,f, (100) epitaxial film).", "Measured on BiFeO3 (R3c): piezoelectric coefficient e31 -1.3 C/m² (effective thin-film e31,f, (111) film).", "Measured on BiFeO3 (R3c): piezoelectric coefficient e31 -2.8 C/m² (effective thin-film coefficient e31,f, (100)-oriented film on LaNiO3/Pt/Ti/SiO2/Si)."], "ground_state": {"method": "r²SCAN+U", "program": "dft", "energy_above_hull_meV_per_atom": 4, "magnetic_order": "antiferromagnetic"}, "notes_on_the_results": {"notes": ["Perturbation theory here doesn't take r²SCAN+U with spin, so the crystal was relaxed again in PBEsol+U, with a U of 3.5 eV on Fe. These results are for that crystal, and the structure that is given is the one from which it began. The new cell is 1.5% smaller, and its gap on the k-mesh is 2.02 eV. Part of any difference from a crystal whose values are in another functional is then the functional's.", "The longitudinal e is largest in size along (x, y, z) = (0.00, 0.77, 0.64), at +4.01 C/m². Of that, −0.20 comes from the electrons with the atoms held, and +4.21 from the atoms' shifts.", "A plate's most nearly longitudinal thickness vibration has a coupling k² of up to 22.3%, with the plate's normal along (x, y, z) = (0.00, 0.63, 0.78). Along it, the static permittivity with the cell held is 38.5, and the stiffness against stretching is 152 GPa. A shear thickness vibration's k² is up to 31.6%, with the normal along a.", "In a film that its substrate holds in the plane, the transverse coefficient e₃₁,f, which is the charge on its faces for a stretch in the plane, is up to 3.61 C/m² in size, with the film's normal along (x, y, z) = (0.00, 1.00, 0.02). The harvesting figure e₃₁,f²/ε is up to 20.9 GPa, with the normal along (x, y, z) = (0.00, 1.00, 0.03), where the film's relative permittivity is 70.0.", "In size, the largest longitudinal d is 48.0 pC/N, along (x, y, z) = (0.00, 0.87, 0.49). The largest voltage coefficient g of a plate with electrodes on its faces, which is d over the free crystal's permittivity, both along its normal, is 82.3 mV m/N, along (x, y, z) = (0.00, 0.75, 0.67). The largest shear coefficient of any cut is 91.0 pC/N in size, with the field along a, and the shear in a plane that contains the field. The hydrostatic coefficient, which is the polarisation that an equal pressure on all sides gives, is 22.5 pC/N in size. For a field along the polar axis, in whichever sense gives the larger result, the least of the three principal strain coefficients is 3.3 pC/N, so the crystal swells in every direction."]}, "run_times": {"this_property": ["PBEsol+U single point, 2 runs (10 atoms, spin-polarised): 5 s (4×4×4 k-mesh) and 19 s (7×7×7 k-mesh) on 4 vCPUs (AMD EPYC).", "PBEsol+U relaxation (10 atoms, 4×4×4 k-mesh, spin-polarised, 8 steps): 42 s on 4 vCPUs (AMD EPYC).", "PBEsol+U single point with band energies, 3 runs (10 atoms, 7×7×7 k-mesh, spin-polarised): from 11 s (bands at 91 k-points) to 16 s (bands at 117 k-points) on 16 vCPUs (AMD EPYC), summing to 38 s.", "PBEsol+U single point with band energies (10 atoms, 7×7×7 k-mesh, bands at 19 k-points, spin-polarised): 25 s on 4 vCPUs (AMD EPYC).", "PBEsol+U DFPT Γ-point phonons, permittivity and Born charges with their ground state (10 atoms, 5×5×5 k-mesh, 6×6×6 k-mesh for the field's response in a reduced basis, spin-polarised): 3.6 min on 16 vCPUs (AMD EPYC).", "PBEsol+U single point with Berry-phase polarisation, 5 runs (10 atoms, 5×5×5 k-mesh, spin-polarised): 24 to 91 s each on 4 vCPUs (AMD EPYC), summing to 4.5 min.", "Together these used 91 vCPU-minutes."]}}